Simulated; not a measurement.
{"formula": "Mg2Au", "space_group": "P-62m", "property": "plasma frequency and Fermi velocity", "method": {"name": "r²SCAN", "program": "The DFT code and BoltzTraP2 26.3.1", "known_error": "In our tests on 28 metals, its plasma frequencies missed the measured ones by 13% in the median and were mostly too high, most of all in the magnets Fe and FeSn, at 1.7 and 2.6 times the measured."}, "notes": ["BoltzTraP2 interpolated the bands from 1680 irreducible k-points. The sums over the Fermi surface are at 300 K, without spin–orbit coupling. The plasma frequency is Drude's, unscreened. All electrons are taken to have one mean free path λ, which isn't calculated. Correlations that make electrons heavier are left out."], "caution": "Some of these results are doubtful; see the notes after them.", "values": {"plasma_frequency_eV": 5.7, "rms_fermi_velocity_1e5_m_per_s": 8.83, "resistivity_times_mean_free_path_1e-16_ohm_m2": 14.1, "lowest_plasma_frequency_eV": 5.53, "highest_plasma_frequency_eV": 6.04, "resistivity_times_mean_free_path_along_best_axis_1e-16_ohm_m2": 13.6, "resistivity_times_mean_free_path_along_worst_axis_1e-16_ohm_m2": 14.4}, "structure": {"cell": {"a": 7.178, "c": 3.949}, "sites": [["Mg", "3f", 0.4045, 0, 0], ["Mg", "3g", 0.7432, 0, 0.5], ["Au", "1a", 0, 0, 0], ["Au", "2d", "1/3", "2/3", 0.5]], "relaxed_in": "r²SCAN", "starting_structure": "a calculated one from the Alexandria database"}, "ground_state": {"method": "r²SCAN", "program": "dft", "energy_above_hull_meV_per_atom": 14, "magnetic_order": "none"}, "notes_on_the_results": {"notes": ["The plasma frequency is 5.53 eV in the ab plane and 6.04 along c, with a root mean square of 5.70.", "The resistivity times λ is 14.4 × 10⁻¹⁶ Ω m² in the ab plane and 13.6 along c, with a harmonic mean of 14.1.", "A check of the slopes at some points suggests that the interpolation makes the plasma frequency about 4% too low.", "The remaining notes are on the crystal's structure and ground state.", "The crystal lies 14 meV per atom above another structure of this formula, a measured one (COD 1510233) in space group Pnma."]}, "run_times": {"this_property": ["r²SCAN single point with band energies, 2 runs (9 atoms, 360 k-points): 26 s (bands at 108 k-points) and 47 s (bands at 56 k-points) on 4 vCPUs (AMD EPYC).", "r²SCAN single point with band energies, 8 runs (9 atoms, 360 k-points): from 15 s (bands at 320 k-points) to 41 s (bands at 840 k-points) on 16 vCPUs, summing to 3.8 min.", "BoltzTraP2, band interpolation and Boltzmann transport, 5 runs (9 atoms, 5 bands): from 11 s (252 irreducible k-points) to 40 s (1,680 irreducible k-points) on 4 vCPUs (AMD EPYC), summing to 90 s.", "Together these used 72 vCPU-minutes."]}}